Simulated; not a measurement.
{"formula": "Sr(N3)2", "space_group": "Fddd", "property": "quasiparticle band gap", "method": {"name": "G₀W₀ from r²SCAN, without phonons or spin–orbit coupling, but for the values that name the coupling", "program": "dft", "known_error": "In our tests on 44 semiconductors without heavy atoms, none an oxide, G₀W₀ from r²SCAN missed the measured band gap by 0.15 eV on average, and was more often too wide."}, "notes": ["For the gap with spin–orbit coupling, each band edge is moved as the coupling moves it in r²SCAN.", "Excitons absorb light below this gap: by some tens of meV in a covalent semiconductor, by up to several tenths of an eV in an oxide, and by 1 to 4 eV where molecular ions or separate groups, such as NO₂⁻ or VO₄³⁻, hold them.", "The DFT code gives the quasiparticle levels, and our own scripts extrapolate them in plane waves and k-points and interpolate them onto a denser mesh of k-points.", "Coordinates of k are in the reciprocal axes of the conventional cell.", "The remaining notes are on the crystal's structure and ground state.", "r²SCAN makes azides too stable beside N₂. So an azide can seem stable though the real one would release energy by giving off N₂."], "caution": "Some of these results are doubtful; see the notes after them.", "values": {"band_gap_eV": 6.95, "gap_type": "indirect, but nearly direct", "valence_top_at": "zone-boundary point k = (0.5, 0.5, 0.5)", "conduction_bottom_at": "Γ", "least_direct_gap_eV": 6.98, "least_direct_gap_at": "Γ", "numerical_error_eV": 0.06, "quasiparticle_weight_at_valence_top": 0.8, "quasiparticle_weight_at_conduction_bottom": 0.83, "gap_between_the_same_states_in_r²SCAN_eV": 4.12, "gap_between_the_same_states_with_bare_exchange_eV": 11.8, "band_gap_with_spin_orbit_eV": 6.95, "least_direct_gap_with_spin_orbit_eV": 6.98}, "structure": {"origin_choice": 2, "cell": {"a": 6.108, "b": 11.575, "c": 11.811}, "sites": [["Sr", "8a", 0.125, 0.125, 0.125], ["N", "16g", 0.125, 0.125, 0.5002], ["N", "32h", 0.0201, 0.3089, 0.9985]], "relaxed_in": "r²SCAN", "starting_structure": "a measured one from the Crystallography Open Database"}, "ground_state": {"method": "r²SCAN", "program": "dft", "energy_above_hull_meV_per_atom": 60, "band_gap_eV": 4.12, "magnetic_order": "none"}, "notes_on_the_results": {"notes": ["Other k-points, in another valley or along a flat band, lie so near an edge in energy that whether the gap is direct is too close to tell. Taken at face value, the valence band is 0.01 eV lower at a point near k = (0.5, 0.5, 0) than at the zone-boundary point k = (0.5, 0.5, 0.5).", "On 64 k-points, with the screening and the empty bands cut off at 100 eV, G₀W₀'s gap is an unconverged 6.76 eV. Extrapolating the mesh, from 24 and 64 points, changes that by 0.00 eV. Extrapolating the basis, by runs with harder PAW files and cutoffs of up to 260 eV on a coarser mesh, and by a remainder that is fitted to higher cutoffs in small cells, changes it by +0.20 eV. The numerical error is about ±0.06 eV, mostly from the basis.", "Spin–orbit coupling changes r²SCAN's gap by under 0.02 eV."]}, "run_times": {"this_property": ["G₀W₀@r²SCAN quasiparticle energies with their ground state, 4 runs (14 atoms): from 9 s (3 k-points, 514 bands, 100 eV screening cutoff) to 30 s (24 k-points, 514 bands, 100 eV screening cutoff) on 4 vCPUs (AMD EPYC), summing to 73 s.", "G₀W₀@r²SCAN quasiparticle energies with their ground state, 2 runs (14 atoms): 11 s (4×4×4 k-mesh, 514 bands, 100 eV screening cutoff) and 14 s (3 k-points, 2,027 bands, 260 eV screening cutoff) on 16 vCPUs (AMD EPYC).", "r²SCAN single point with band energies (14 atoms, 45 k-points, bands at 5 k-points): 7 s on 4 vCPUs (AMD EPYC).", "r²SCAN+SOC single point with band energies (14 atoms, 45 k-points, with a search for the band edges over many further k-points): 7 s on 16 vCPUs (AMD EPYC).", "Together these used 14 vCPU-minutes."]}}